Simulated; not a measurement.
{"formula": "Y4C2Sb", "space_group": "Cmcm", "property": "relaxed structure and formation energy", "method": {"name": "r²SCAN", "program": "dft", "known_error": "On alloys and other crystals with few anions or none in our tests, it missed measured formation enthalpies by 0.05 eV per atom and volumes by 1.5% on average. Its competing phases and elements may have used any of our builds. Put on one zero, their energies agreed within 0.13 meV per atom in nine of ten, but about one magnetic run in fifty ended in another state."}, "notes": ["A learned potential took the relaxation's first steps, and DFT finished it. No distortion of lower symmetry was looked for, except any that an order of spins or orbitals brings, so the crystal may be unstable against one.", "In our tests the cohesive energies of 22 transition metals missed by 0.4 eV per atom on average, and a compound carries its elements' errors in proportion.", "A label such as Y1 counts that element's sites, in the structure's order.", "The formation energy is relative to hcp Y (ferromagnetic in r²SCAN, unlike the real metal; the moments lower that metal by about 40 meV per Y atom), graphite and rhombohedral Sb.", "Our list of phases has no other structure of this formula, so none was compared."], "caution": "Some of these results are doubtful; see the notes after them.", "values": {"formation_energy_eV_per_atom": -0.72, "energy_above_hull_meV_per_atom": 7, "cohesive_energy_eV_per_atom": 5.61, "band_gap_eV": 0.0, "states_at_fermi_level_per_eV_per_atom": 0.07, "unenhanced_sommerfeld_coefficient_mJ_per_K2_per_mol_of_atoms": 0.16, "density_g_per_cm3": 5.48, "volume_Å3_per_atom": 21.69, "magnetic_order": "antiferromagnetic", "kind_of_order_is_decided_in_this_method": true, "net_moment_μB_per_formula_unit": 0.0, "formation_energy_with_spin_orbit_eV_per_atom": -0.72, "band_gap_with_spin_orbit_eV": 0.0, "states_at_fermi_level_with_spin_orbit_per_eV_per_atom": 0.07, "dimensions_of_bonding": 3, "is_polar": false, "nearest_neighbours_Å": {"Y–C": 2.42, "Y–Sb": 3.03}, "neighbours": {"Y1": "4 C at 2.66 Å, 2 Sb at 3.48 Å and 2 Y at 3.48 Å [YC₄ square]", "Y2": "2 C at 2.55 Å (148° apart), 2 Sb at 3.03 Å and 4 Y at 3.50 Å", "Y3": "3 C (1 at 2.42 and 2 at 2.53 Å), 2 Sb at 3.12 Å and 5 Y (2 at 3.28, 1 at 3.48 and 2 at 3.50 Å)", "C": "6 Y at 2.42 to 2.66 Å [CY₆ octahedron, angles 83 to 99°]", "Sb": "8 Y (2 at 3.03, 4 at 3.12 and 2 at 3.48 Å) [1 more Y at 3.82 Å]"}, "shortest_distances_of_other_pairs_Å": {"Sb–Sb": 3.84}, "lowest_mixture_of_other_formulas": [{"formula": "Y3CSb", "space_group": "Cmcm", "share_of_atoms": 0.714, "formation_energy_eV_per_atom": -0.834, "structure_is_from": "OQMD"}, {"formula": "Y3C4", "space_group": "P4/mnc", "share_of_atoms": 0.2, "formation_energy_eV_per_atom": -0.475, "structure_is_from": "the Materials Project"}, {"formula": "Y2C", "space_group": "R-3m", "share_of_atoms": 0.086, "formation_energy_eV_per_atom": -0.418, "structure_is_from": "the Materials Project"}], "energy_above_that_mixture_meV_per_atom": 7}, "structure": {"cell": {"a": 3.843, "b": 12.333, "c": 12.814}, "sites": [["Y", "4a", 0, 0, 0], ["Y", "4c", 0, 0.4202, 0.25], ["Y", "8f", 0, 0.2613, 0.603], ["C", "8f", 0, 0.3638, 0.0583], ["Sb", "4c", 0, 0.1106, 0.25]], "relaxed_in": "r²SCAN", "before_relaxation": {"source": "a calculated one from the Alexandria database", "space_group": "Cmcm", "cell": {"a": 3.84, "b": 12.334, "c": 12.86}, "sites": [["Y", "4a", 0, 0, 0], ["Y", "4c", 0, 0.42, 0.25], ["Y", "8f", 0, 0.2615, 0.6026], ["C", "8f", 0, 0.364, 0.0591], ["Sb", "4c", 0, 0.1108, 0.25]]}}, "notes_on_the_results": {"notes": ["The values with spin–orbit coupling rest on a further run, with no atom moved and the spins started along c. All the others leave it out. The coupling's change in the states at the Fermi level is only rough, above all near a band's edge, since its tetrahedra aren't corrected for the bands' curvature. The states vary steeply with energy near the Fermi level, so their average can be far from the density at that level itself.", "The hull is built from a list of measured and predicted phases of these elements, in the same method. Most of those were relaxed by a learned potential and then loosely by DFT, which in a few left the potential's cell as it was. Unlike the crystal, the competing phases and elements weren't searched for opposed orders of spins that no one atom holds, which could lower some of them.", "The states at the Fermi level are averaged over about 0.1 eV. Its bands overlap so little that this average may be what gives it most of them, so they and the Sommerfeld coefficient are only rough.", "Through its 4 C, Y1 shares edges with 4 Y, and corners with 12 Y (Y–C–Y 95 to 176°). Through its 2 C, Y2 shares corners with 10 Y (Y–C–Y 87 to 164°). Through its 3 C, Y3 shares edges with 3 Y, and corners with 9 Y (Y–C–Y 87 to 176°). That count leaves out Sb.", "Each spin is spread over several atoms or lies between them. The spin density's absolute value adds up to 0.83 μB per formula unit, and the moments within atomic spheres, without their signs, to 0.17. The state that counts as parallel spins has a net moment of 1.00 μB per formula unit. DFT often gives a metal weak moments that the real one lacks, so this one's may not be real.", "It has no gap, as the valence and conduction bands overlap, by at least 0.13 eV.", "With spin–orbit coupling it has no gap, as the valence and conduction bands overlap by at least 0.12 eV. Without it there is none, as they overlap by at least 0.13 eV. The two overlaps come from different k-points, so a change in them needn't all be the coupling's."]}, "run_times": {"relaxation_and_ground_state": ["The learned potential PET-MAD, first guess at the structure, which DFT may not use (14 atoms): 23 s on 4 vCPUs (Intel Xeon).", "r²SCAN single point, 5 runs (14 atoms): from 13 s (108 k-points, light settings) to 31 s (108 k-points, spin-polarised, light settings) on 4 vCPUs, summing to 1.7 min.", "r²SCAN single point, 8 runs: from 9 s (14 atoms, 180 k-points, spin-polarised, light settings) to 45 s (28 atoms, 90 k-points, spin-polarised, light settings) on 16 vCPUs (AMD EPYC), summing to 2.9 min.", "r²SCAN relaxation, 2 runs (14 atoms, 180 k-points): 11 s (5 steps) and 26 s (spin-polarised, 6 steps) on 16 vCPUs (AMD EPYC).", "r²SCAN single point, 21 runs (spin-polarised): from 19 s (14 atoms, 80 k-points, light settings) to 7.2 min (28 atoms, 162 k-points) on 4 vCPUs (Intel Xeon), summing to 44 min.", "r²SCAN single point (28 atoms, 160 k-points, spin-polarised): 2.1 min on 16 vCPUs (Intel Xeon).", "r²SCAN relaxation (28 atoms, 162 k-points, spin-polarised, 4 steps): 9.6 min on 16 vCPUs (Intel Xeon).", "r²SCAN single point with band energies, 2 runs (28 atoms, 162 k-points, spin-polarised): 1.8 min (bands at 35 k-points) and 1.9 min (bands at 94 k-points) on 16 vCPUs (Intel Xeon).", "r²SCAN single point with band energies (28 atoms, 162 k-points, bands at 7 k-points, spin-polarised): 5.0 min on 4 vCPUs (Intel Xeon).", "r²SCAN single point with density of states (28 atoms, 32 k-points, 256-point k-mesh for the density of states, spin-polarised): 2.4 min on 4 vCPUs (Intel Xeon).", "r²SCAN+SOC single point with density of states (28 atoms, 32 k-points, 256-point k-mesh for the density of states): 24 min on 16 vCPUs (Intel Xeon).", "r²SCAN+SOC single point with band energies (28 atoms, 32 k-points, bands at 11 k-points): 13 min on 16 vCPUs (Intel Xeon).", "Together these used 19 vCPU-hours."]}}